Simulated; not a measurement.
{"formula": "AgNb3O8", "space_group": "Ibam", "property": "point defect", "of": {"defect": "Yb on Ag's site"}, "method": {"name": "HSE06 supercell at one k-point, with the atoms held where r²SCAN left them after a search in PBEsol, and corrected for its size", "program": "VASP 6.6.1, with our DFT code for the band gap and the permittivities, and pydefect 0.10.1 for the correction", "known_error": "Levels of a 4f shell weren't checked against measurement, but in r²SCAN Eu's lay 1.1 and 2.9 eV nearer the valence band, in two crystals, than an empirical model of spectra puts them."}, "notes": ["Charges from +1 to −1 were calculated, in a supercell of 96 atoms whose images lie 10.2 Å apart. There, at one k-point, VASP relaxed eight defect structures with PBEsol, and then, with r²SCAN, the best at each charge that the defect held. A relaxation stops, often at its first step in the second functional, once it is predicted to gain under 4 meV more in the first or 8 meV in the second, and that gain is counted. One that runs out of steps may have up to 50 meV left. The size correction (after Kumagai and Oba) uses a static permittivity of 24 to 75 by axis.", "The remaining notes are on the crystal's structure and ground state.", "The measured crystal that matches it was made under high pressure, and may be only metastable at normal pressure.", "A real form can lie above another if it is made at high pressure or temperature. DFT can also misrank two forms, as r²SCAN puts rutile above anatase, and hcp Co above bcc.", "r²SCAN puts Cu's and Ag's filled d levels too high, so such a compound's gap is typically 0.8 to 1.5 eV too narrow, and can close."], "caution": "Some of these results are doubtful; see the notes after them.", "structure": {"cell": {"a": 7.399, "b": 10.355, "c": 7.049}, "sites": [["Ag", "4a", 0, 0, 0.25], ["Nb", "4b", 0.5, 0, 0.25], ["Nb", "8j", 0.245, 0.2338, 0], ["O", "8j", 0.0125, 0.1682, 0], ["O", "8j", 0.1094, 0.5746, 0], ["O", "16k", 0.1925, 0.3581, 0.1994]], "relaxed_in": "r²SCAN", "starting_structure": "a measured one from the Crystallography Open Database"}, "values": {"stable_charges": null, "transition_levels": null}, "ground_state": {"method": "r²SCAN", "program": "our DFT code", "energy_above_hull_meV_per_atom": 9, "magnetic_order": "none"}, "notes_on_the_results": {"notes": ["VASP then ran HSE06 on three of the defect's structures and on the perfect cell, with the atoms held. Those are the states that were stable in r²SCAN or might become so, and the hybrid hasn't tested any other charge. The valence-band top is the perfect cell's highest level, moved by r²SCAN's step from its k-point to the true top, and the gap of 3.0 eV is HSE06's by our DFT code.", "Its levels in HSE06 aren't settled, since not every run finished soundly.", "Counting from the valence-band top, the study from r²SCAN's energies, in the same gap, has (+1/0) not settled.", "These further numbers aren't settled. A state at a charge of −1 isn't counted, since some of the charge is in a band. If it is counted, then by HSE06's own states, at +1 and −1, (+1/−1) lies 0.12 eV below the conduction-band bottom. The energy of so spread an electron depends on the cell. At its one k-point, the perfect crystal's lowest empty level lies 0.06 eV above the conduction-band bottom, and the electron gains up to 0.12 eV by exchange with itself.", "The remaining notes are on the crystal's structure and ground state.", "The crystal lies 9 meV per atom above another structure of this formula, one built by analogy with a form of AgTa₃O₈, in space group P2_1/c."]}, "run_times": {"this_property": ["Our DFT code, r²SCAN single point (24 atoms, 45 k-points): 9 s on 4 vCPUs (Intel Xeon).", "Our DFT code, HSE06 single point with band energies (24 atoms, 45 k-points, bands at 2 k-points): 2.2 min on 16 vCPUs (Intel Xeon).", "Our DFT code, r²SCAN single point with band energies (24 atoms, 4×4×4 k-mesh, bands at 4 k-points): 19 s on 4 vCPUs (Intel Xeon).", "Our DFT code, r²SCAN DFPT Γ-point phonons, permittivity and Born charges with their ground state (24 atoms, 72 k-points, 192-point k-mesh for the field's response in a reduced basis): 39 min on 16 vCPUs (Intel Xeon).", "pydefect, finite-size charge corrections, 10 runs: 2 to 4 s each on 4 vCPUs, summing to 31 s.", "Its runs, timed or not, include those on the perfect crystal, and the semilocal search for the defect's structures."]}}